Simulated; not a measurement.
{"formula": "ZnAs2O4", "space_group": "P2_1/c", "property": "point defect", "of": {"defect": "Li on Zn's site"}, "method": {"name": "r²SCAN+rVV10 supercell at one k-point, searched from several starting structures in PBEsol, corrected for its size, and set against HSE06's band edges", "program": "VASP 6.6.1, with our DFT code for the band edges and the permittivity, and pydefect 0.10.1 for the correction", "known_error": "Twenty-four acceptors' levels were 0.26 eV from measured ones on average, and mostly too deep, and localised holes were up to 0.8 eV too deep; formation energies were 0.5 eV off for Schottky and Frenkel pairs, nearly all in halides, and a like calculation of neutral oxygen vacancies was 0.8 eV off."}, "notes": ["Charges from +1 to −1 were calculated, in a supercell of 112 atoms whose images lie 10.0 Å apart. There, at one mean-value k-point, away from Γ, VASP relaxed seven defect structures with PBEsol, and then, with r²SCAN+rVV10, the best at each charge that the defect held. A relaxation stops, often at its first step in the second functional, once it is predicted to gain under 4 meV more in the first or 8 meV in the second, and that gain is counted. One that runs out of steps may have up to 50 meV left. The size correction (after Kumagai and Oba) uses a static permittivity of 6.7 to 9.8 by axis.", "The remaining notes are on the crystal's structure and ground state.", "The gap in r²SCAN+rVV10 is typically 20 to 30% too narrow, by our tests."], "caution": "Some of these results are doubtful; see the notes after them.", "values": {"host_band_gap_eV": 4.84, "stable_charges": [0, -1], "further_charges_may_be_stable": true, "transition_levels": [{"charges": "0/-1", "above_valence_band_eV": 1.2, "below_conduction_band_eV": 3.64, "kind": "hole localised at the defect"}], "formation_energy_with_fermi_level_at_valence_band_top_eV": {"0": 1.61, "-1": 2.81}, "formation_energy_with_fermi_level_in_mid_gap_eV": 0.39, "growth_for_these_energies": {"favours_the_defect": "most", "chemical_potentials_from_elements_at_0_K_eV": {"Li": -3.08, "Zn": -1.78}, "in_equilibrium_with": ["solid As₂O₃ from the Materials Project", "solid Li₃AsO₄ from the Materials Project", "solid LiZnAsO₄ from the Materials Project"]}, "unpaired_electrons": {"0": 1, "-1": 0}, "capture_of_a_carrier": {"charge_before": 0, "captures": "electron", "zero_phonon_line_eV": 3.64, "relaxation_energy_eV": 0.91, "mean_phonon_energy_meV": 70, "huang_rhys_factor": 12.9, "classical_barrier_to_nonradiative_capture_eV": 2.06, "emission_peak_if_radiative_eV": 2.74, "emission_width_at_300_K_eV": 0.63}}, "structure": {"cell": {"a": 4.531, "b": 4.989, "c": 17.469, "beta": 91.07}, "sites": [["Zn", "4e", 0.2452, 0.0122, 0.2487], ["As", "4e", 0.0094, 0.7267, 0.0906], ["As", "4e", 0.4926, 0.7175, 0.9068], ["O", "4e", 0.0093, 0.2346, 0.8091], ["O", "4e", 0.1097, 0.6204, 0.9117], ["O", "4e", 0.3915, 0.6295, 0.0836], ["O", "4e", 0.496, 0.2372, 0.6936]], "relaxed_in": "r²SCAN+rVV10", "starting_structure": "a measured one from the Crystallography Open Database"}, "ground_state": {"method": "r²SCAN+rVV10", "program": "our DFT code", "energy_above_hull_meV_per_atom": 0, "magnetic_order": "none"}, "notes_on_the_results": {"notes": ["Aligned by the mean electrostatic potential, HSE06's valence-band top lies 0.53 eV below r²SCAN+rVV10's, and its conduction-band bottom 0.38 eV above r²SCAN+rVV10's, whose gap is 3.93 eV with the supercell's settings. Unless it is said below, a deep level stays put while those edges move, so its depth changes by that edge's shift.", "At the level (0/−1) the hole is localised on and around one As (one with 3 O neighbours). Its energy is taken from the orbital that it empties, in the distorted cell with that orbital filled, since r²SCAN would spread it out, and moves with the valence-band top from r²SCAN to HSE06. It isn't known whether the defect can turn positive, since no starting structure put a second hole into the first one's distortion.", "At a charge of −1, it has 4 O at 1.98 Å, where Zn had 4 O at 1.96 Å. At a charge of 0 the defect has the localised hole. 33% of its orbital is on one As, with 50% in all on three O nearby. The As's 3 bonds to O, of 1.73 to 1.84 Å, shorten by between 0.04 and 0.09 Å. The As moves 0.21 Å relative to those neighbours.", "At a charge of 0 the defect can capture an electron from the conduction-band bottom, which frees 3.64 eV. The atoms then move, by 3.1 amu^½ Å in mass-weighted distance, and give 0.91 eV to phonons, so the emission peaks at 2.74 eV. Of that relaxation, 0.14 eV is the correction for the cell's size, mostly for the ions' polarisation beyond it. The motion and its forces are only those within the cell. By the forces that set off that motion, the phonons' mean energy is 70 meV, and so the Huang–Rhys factor is 13. That makes the band 0.59 eV wide at half its height in the cold, and 0.63 eV at 300 K. The two states' parabolas cross 2.1 eV up, which is the classical barrier to capture without light. Any error in HSE06's gap passes into these energies. Stiff modes rule the phonons' mean energy, so the Huang–Rhys factor is a lower bound. The electron is taken from its band's edge, though by this method it first traps itself in this crystal, by 0.51 eV, which would lower the zero-phonon line by as much. In our tests in GaN, this method's emission peaks were 0.15 to 0.9 eV too low.", "By this method a hole also traps itself in the perfect crystal, by 0.39 eV, so no more than the rest of its depth binds it to the defect.", "O₂ is taken as no richer than at 1000 K and 1 bar, and all else is at 0 K. With the Fermi level less than 2.03 eV below the conduction-band bottom its energy is below zero, so it would form until it had pushed the Fermi level back.", "Only the nearest neighbours are listed, so longer bonds may be left out. HSE06 often makes so wide a gap too narrow, by a few tenths of an eV or, in the widest, by over 2 eV, so levels may lie further from one edge or both than is given, and one just inside the true gap may be missed. The edges' error also passes into the formation energies of charged states, and of those with a shallow or localised carrier.", "The remaining notes are on the crystal's structure and ground state.", "An estimate puts this formula's other structure higher. It rests on a stored DFT result in our DFT code's r²SCAN+D4, shifted by a fit to the scale of our DFT code's r²SCAN+rVV10. Only the shift depends on a structure that a learned potential relaxed."]}, "run_times": {"this_property": ["Our DFT code, r²SCAN single point, 2 runs (28 atoms): 12 s (24 k-points) and 58 s (96 k-points) on 4 vCPUs (Intel Xeon).", "Our DFT code, r²SCAN single point with band energies, 4 runs (28 atoms): from 17 s (50 k-points, bands at 4 k-points) to 98 s (24 k-points, bands at 32 k-points) on 4 vCPUs, summing to 4.3 min.", "Our DFT code, HSE06 single point with band energies (28 atoms, 18 k-points, bands at 2 k-points): 3.2 min on 16 vCPUs (Intel Xeon Platinum 8124M).", "Our DFT code, r²SCAN DFPT Γ-point phonons, permittivity and Born charges with their ground state (28 atoms, 24 k-points, further k-points of its own for the field's response): 3.6 min on 4 vCPUs (AMD EPYC).", "pydefect, finite-size charge corrections, 16 runs: 3 to 8 s each on 4 vCPUs (AMD EPYC), summing to 63 s.", "Its runs, timed or not, include those on the perfect crystal, and any on an element, but not those behind its hull of competing phases."]}}